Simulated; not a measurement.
{"formula": "Er2Si2O7", "space_group": "P2_1/c", "property": "refractive index and optical absorption", "method": {"name": "r²SCAN by independent particles, moved to HSE06's gap, without excitons, local fields, phonons or spin–orbit coupling", "program": "our DFT code"}, "notes": ["The 4f electrons of Er are held in the core, so every transition from or to them is missing, and the real crystal can absorb light below these onsets.", "The onsets share the error of HSE06's gap. In our tests on 19 crystals other than halides to which it gave over 6 eV, HSE06 missed the measured gap, mostly an edge of absorption, by 0.65 eV on average, and was usually too narrow.", "The remaining notes are on the crystal's structure and ground state.", "Er is calculated as trivalent, with its 4f electrons held in the core, so their moment and levels are left out. Its PAW file is pslibrary's, regenerated with an added f projector that was set by agreement with VASP.", "The gap in r²SCAN is usually too narrow, but the 4f levels that are left out, above all Pr's and Tb's, can really lie inside a wide gap, and make the real one narrower still."], "values": {"refractive_index_at_long_wavelengths": 1.71, "electronic_permittivity": 2.94, "refractive_index_at_589_nm": 1.73, "refractive_index_at_589_nm_by_polarisation": {"at 10° from a": 1.7, "nearly perpendicular to the ab plane": 1.74, "along b": 1.75}, "birefringence_at_long_wavelengths": 0.046, "birefringence_at_589_nm": 0.047, "abbe_number": 67, "onset_of_direct_absorption_at_1_per_μm_eV": 7.37, "onset_above_band_gap_eV": 0.65, "onset_of_direct_absorption_at_10_per_μm_eV": 8.05, "direct_absorption_at_589_nm_per_μm": 0, "efficiency_of_an_ideal_solar_cell_0.5_μm_thick_by_direct_absorption_percent": 0.0}, "structure": {"cell": {"a": 4.696, "b": 10.723, "c": 5.529, "beta": 96.13}, "sites": [["Er", "4e", 0.3895, 0.1508, 0.5929], ["Si", "4e", 0.1401, 0.6128, 0.3547], ["O", "2a", 0, 0, 0], ["O", "4e", 0.1194, 0.2034, 0.2544], ["O", "4e", 0.2955, 0.5512, 0.1316], ["O", "4e", 0.3778, 0.6836, 0.5405]], "relaxed_in": "r²SCAN", "starting_structure": "a measured one from the Crystallography Open Database"}, "ground_state": {"method": "r²SCAN", "program": "our DFT code", "energy_above_hull_meV_per_atom": 0, "magnetic_order_without_4f_moments": "none"}, "notes_on_the_results": {"notes": ["Every transition is moved up by 1.12 eV, which makes the least direct gap 6.78 eV, as in HSE06. The band gap in HSE06 is 6.73 eV, and without phonons nothing is absorbed between the two.", "The transition across r²SCAN's least direct gap, at Γ, is weak: its Kane energy 2|p|²/m is 0.50 eV, as a mean over polarisations. The first transition at that point whose mean Kane energy is 1 eV or more lies 1.00 eV higher.", "Direct absorption that is under 1 per μm, but can still matter in a thick piece, begins at the least direct gap of 6.78 eV.", "Some polarisation reaches 1 per μm at 6.93 eV, and at 7.74 eV all of them do, a spread of 0.81 eV. The first polarisation lies at 40° from a and the last at 31° from a, 71° apart.", "Up to 14 eV, the mean ε₂, smoothed, has a peak of 4.1 at 11.7 eV."], "on_the_method": {"known_error": "We have no test with 4f electrons held in the core, and in our tests on 54 other crystals with direct gaps over 1.2 eV, it missed the refractive index measured below the gap by 3% on average."}}, "run_times": {"this_property": ["Our DFT code, HSE06 single point with band energies (22 atoms, 20 k-points, bands at 6 k-points): 2.1 min on 16 vCPUs (AMD EPYC).", "Our DFT code, r²SCAN single point with independent-particle optics, 2 runs (22 atoms, 60 k-points): 25 s (1 k-point for the optics, 64 empty bands) and 6.7 min (86 empty bands) on 4 vCPUs (AMD EPYC).", "Together these used 62 vCPU-minutes."]}}